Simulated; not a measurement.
{"formula": "Ca6Co3ScO12", "space_group": "C2", "property": "magnetic ground state among collinear orders", "method": {"name": "r²SCAN+U (U = 2.3 eV on Co)", "program": "dft", "known_error": "On oxides and halides with a U in our tests, it told rightly whether a magnet has a net moment or is an antiferromagnet in 158 of 184, missed measured ordered moments by 0.3 μB on average, and gave an order to 10 of 11 that really have none. Its competing phases and elements may have used any of our builds. Put on one zero, their energies agreed within 0.13 meV per atom in nine of ten, but about one magnetic run in fifty ended in another state."}, "notes": ["The moments are spins alone, and a site's is that within a sphere whose radius is about 0.4 of its atom's shortest bond.", "A label such as Co1 counts that element's sites, in the structure's order.", "In our tests on oxides, the gap in r²SCAN with a U missed measured ones by 0.5 eV on average, and was about as often too wide as too narrow.", "With a U, an order of the d orbitals can distort a crystal far more than it really does."], "caution": "Some of these results are doubtful; see the notes after them.", "structure": {"cell": {"a": 8.721, "b": 9.086, "c": 6.317, "beta": 93.45}, "sites": [["Ca", "2a", 0, 0, 0], ["Ca", "2b", 0, 0.7608, 0.5], ["Ca", "4c", 0.1817, 0.4484, 0.6335], ["Ca", "4c", 0.1831, 0.3184, 0.1308], ["Co", "2a", 0, 0.6377, 0], ["Co", "4c", 0.2482, 0.6312, 0.2496], ["Sc", "2b", 0, 0.1312, 0.5], ["O", "4c", 0.0611, 0.2318, 0.7944], ["O", "4c", 0.0612, 0.5308, 0.2919], ["O", "4c", 0.1239, 0.7959, 0.1597], ["O", "4c", 0.1262, 0.9646, 0.6631], ["O", "4c", 0.2194, 0.5678, 0.9614], ["O", "4c", 0.2271, 0.1971, 0.4596]], "relaxed_in": "r²SCAN+U (U = 2.3 eV on Co)", "starting_structure": "a calculated one from the Materials Project"}, "values": {"magnetic_order": "antiferromagnetic", "kind_of_order_is_decided_in_this_method": false, "net_moment_μB_per_formula_unit": 0.0, "site_moments_μB": {"Co1": [2.94, -2.94], "O3": [0.14, -0.14], "O2": [0.11, -0.11], "O5": [0.15, -0.15]}, "list_of_orders": [{"order": "the ground state's order (spins opposed in all of the Co1–Co1 pairs at 6.30 Å and none at 6.32 Å)", "energy_meV_per_magnetic_atom": -2.4}, {"order": "spins opposed in all of the Co1–Co1 pairs at 6.30 Å and all at 6.32 Å", "energy_meV_per_magnetic_atom": -2.3}, {"order": "spins opposed in half of the Co1–Co1 pairs at 6.30 Å and all at 6.32 Å", "energy_meV_per_magnetic_atom": -1.8}, {"order": "spins opposed in half of the Co1–Co1 pairs at 6.30 Å and none at 6.32 Å", "energy_meV_per_magnetic_atom": -1.5}, {"order": "parallel spins", "energy_meV_per_magnetic_atom": 0}]}, "ground_state": {"method": "r²SCAN+U", "program": "dft", "energy_above_hull_meV_per_atom": 17}, "notes_on_the_results": {"notes": ["By their coarse meshes of k-points, the list's energies can be several meV off.", "In a separate calculation of its elastic constants at 0 K, a strain lowered the structure's energy, so it came out mechanically unstable. These values are for it undistorted.", "The crystal's relaxation began in space group R32 with 22 atoms in the primitive cell, and didn't keep that symmetry.", "Spins are opposed in all of the Co1–Co1 pairs at 6.30 Å and in none at 6.32 Å. The spins form alternating (010) layers, 4.5 Å apart. With its spins parallel, the net moment is 4.00 μB per formula unit, which counts the spin outside the spheres too.", "This is the lowest state found from 12 collinear starts. The list's distances and energies, per magnetic atom, are from rougher runs with fewer k-points, on the structure relaxed from parallel spins. With the full k-points, and relaxed only where that promised a gain, this state lies 2.4 meV per magnetic atom below parallel spins. Relaxing this order promised next to no gain, so its structure is the one to which the parallel start relaxed. The list leaves out further states, from −0.8 up. The atoms that count as magnetic here are 1/3 of the Co.", "The electrons with a U may settle in several states, and this is the lowest that a search found in this cell. The orbitals with a U have less symmetry than the starting structure, and the atoms were free to follow. A run that starts from free atoms' orbitals, with high parallel spins, ends instead in another insulating state. That lies 124 meV per atom above the lowest state that a search of the orbitals finds, with both on a starting guess that a learned potential had relaxed and DFT hadn't."]}}